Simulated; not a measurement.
{"formula": "LaIn2", "space_group": "Fd-3m", "property": "electric field gradients and quadrupole couplings", "method": {"name": "r²SCAN", "program": "dft", "known_error": "In our tests on 74 crystals, 83 quadrupole couplings of various elements lay typically 10% from the measured ones, and within 25% four times in five, though small ones can be far off."}, "notes": ["The gradients are for atoms at rest. Vzz is the tensor's principal value of largest size. A coupling is the size of eQVzz/h, for the isotope's tabulated quadrupole moment Q (Stone, IAEA, INDC(NDS)-0833, 2021).", "Spin–orbit coupling is left out, which can move the gradients at and beside In. In our tests it moved some heavy elements' by next to nothing, and Bi's in Bi₂Se₃ by over half."], "caution": "The crystal's structure or ground state is in some doubt; see the notes after the results.", "structure": {"origin_choice": 2, "cell": {"a": 8.684}, "sites": [["La", "8a", 0.125, 0.125, 0.125], ["In", "16d", 0.5, 0.5, 0.5]], "relaxed_in": "r²SCAN", "starting_structure": "a calculated one from the Alexandria database"}, "values": {"sites": {"La": {"Vzz_1e21_V_per_m2": 0.0}, "In": {"Vzz_1e21_V_per_m2": 9.62, "asymmetry": 0.0, "Vzz_axis": "along ⟨111⟩", "isotope": "115In", "quadrupole_coupling_size_MHz": 180, "highest_NQR_line_MHz": 29.9}}}, "ground_state": {"method": "r²SCAN", "program": "dft", "energy_above_hull_meV_per_atom": 42, "magnetic_order": "none"}, "notes_on_the_results": {"notes": ["Among the atoms of In, Vzz lies along 4 different directions.", "By Löwdin's projections, In's p orbital along the axis of Vzz holds 0.60 electrons, and the two across it 0.78 each on average. These counts move charge from anions to cations, so they compare only between sites with like neighbours, and to about 0.03 electron. In our tests an imbalance of under 0.2 electron followed the gradient poorly.", "The remaining notes are on the crystal's structure and ground state.", "The crystal lies 42 meV per atom above another structure of this formula, one from the Materials Project in space group Imma."]}, "run_times": {"this_property": ["r²SCAN single point with electric field gradients, 2 runs (6 atoms): 9 s (11×11×11 k-mesh) and 20 s (14×14×14 k-mesh) on 4 vCPUs (Intel Xeon).", "r²SCAN single point (6 atoms, 8×8×8 k-mesh): 6 s on 4 vCPUs (Intel Xeon).", "Together these used 2.3 vCPU-minutes."]}}